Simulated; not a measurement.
{"material": "amorphous Al₀.₇Ti₀.₃O₁.₆₅ on monolayer WS₂", "family": "amorphous insulators on monolayer channels", "design": {"channel": "WS2", "host": "Al", "guest": "Ti", "share": 0.3, "nitrogen": 0}, "what": "one periodic stack of amorphous Al₀.₇Ti₀.₃O₁.₆₅ and monolayer WS₂, with two interfaces", "formula": "Al34Ti15W12H8O85S24", "method": "A stack is periodic, with one perfect trigonal prismatic sheet of 12 formula units between the two faces of a film of the insulator. The film was melted and quenched alone by the learned potential PET-MAD, with every mass set to 25 u, and four hydrogens on each face, which extra anions balance (two H₂O in an oxide). Restraints kept it within 21 Å, the anions apart, and each hydrogen on an anion near its face. That potential, with D3's dispersion, laid the sheet on the film and set the stack's height. Then r²SCAN+rVV10 relaxed its atoms for up to about eight steps at Γ, and r²SCAN at one other k-point lined up the sheet and the film's middle by the potentials at their atoms. The insulator's edges are medians over 6 cells of the glass alone, which PET-MAD quenched and r²SCAN relaxed. They are from PBE0 with 1/ε∞ of exact exchange, in one snapshot of PET-MAD's zero-point and 300 K vibrations. The sheet is cut from the 2H crystal, as r²SCAN+rVV10 relaxes that. Its edges are the free sheet's in HSE06, each moved as spin–orbit coupling moves r²SCAN's. The code is our DFT code, but for the crystal, the spin–orbit shifts and the glass's ε∞, which are VASP's.", "check_against_measurements": {"summary": "This method failed its check, against 20 barriers for holes by photoemission on MoS₂ and WS₂ of one or more layers. A change of insulator was 1.31 eV off (root mean square), where 0.5 was allowed and predicting no change gives 1.28. The values were 1.0 eV off, and the worst, one each of TiO₂ and ZnO, 2.5 eV. Three changes of channel on silica were 0.95 eV off, against 0.57. Six conduction edges by internal photoemission were from 0.4 eV too low to 1.4 eV too high. These figures are from before hydrogen was tethered to the anions in the melt. The channel's gap, which the barrier for electrons subtracts, is unchecked, as are the density, the permittivity and the bonds.", "properties": {}}, "caveats": ["The barriers rest on the dipoles of the film's faces, which the potential and the assumed amount of hydrogen set, and the standard errors leave that out. The potential feels no long-range field, and nothing keeps a film unpolarised. So a stack's barriers are for the film's middle, between faces whose own can differ by 2 eV. An insulator that is grown on a sheet may meet it quite differently, and its screening of the sheet's gap isn't included.", "A stack has a gap if r²SCAN gives it over 0.3 eV at its one k-point. The others are averaged in, and the mean is unsound if they are the majority.", "By our own rule, a cell is partly crystallised if its cations' strongest Bragg peak is over half a perfect crystal's. Glassy ones have 0.15 to 0.4 of it, and some lie between.", "The hybrid's gaps of these glasses can miss those of real films by about 2 eV either way. Silica's is 9.9 eV against a measured 8.9 (Afanas'ev and Stesmans, 2000).", "The quick quench leaves defects in some films, such as molecules of water, or silicon with under four anions."], "against_photoemission": "This very pair wasn't compared. In the check's Al₂O₃ on monolayer WS₂, the barrier for holes is 0.32 eV above one group's measured value. This design may miss by another amount.", "this_stack": {"electron_barrier_ev": 0.59, "hole_barrier_ev": 3.373, "r2scan_gap_at_one_k_point_ev": 1.303}, "mean_of_all_stacks": {"electron_barrier_ev": 0.918, "hole_barrier_ev": 3.051, "percent_with_a_gap": 100.0}, "partly_crystallised": false, "strongest_bragg_peak_of_the_cations": 0.288, "closest_pair_across_without_hydrogen": {"atoms": "S–O", "angstrom": 2.94}, "hydrogens_on_no_anion": 0, "oxygens_with_two_or_more_hydrogens": 0, "quench_ps": 14.4, "structure_from_learned_potential": {"lattice_angstrom": [[10.97, 0.0, 0.0], [-5.485, 9.5, 0.0], [0.0, 0.0, 27.608]], "sites_fractional": [["W", 0.1681, 0.6624, 0.0623], ["S", 0.8354, 0.329, 0.0057], ["S", 0.835, 0.3299, 0.1187], ["W", 0.3352, 0.9957, 0.062], ["S", 0.0017, 0.6622, 0.0055], ["S", 0.0005, 0.6623, 0.1185], ["W", 0.169, 0.1629, 0.062], ["S", 0.8351, 0.8292, 0.0054], ["S", 0.8353, 0.8294, 0.118], ["W", 0.3353, 0.4963, 0.062], ["S", 0.0026, 0.1634, 0.0055], ["S", 0.0026, 0.163, 0.1187], ["W", 0.5021, 0.8291, 0.062], ["S", 0.1681, 0.496, 0.006], ["S", 0.1692, 0.4964, 0.1189], ["W", 0.5013, 0.3288, 0.0616], ["S", 0.169, 0.9963, 0.0053], ["S", 0.1687, 0.9962, 0.1185], ["W", 0.6683, 0.6625, 0.0618], ["S", 0.3352, 0.3303, 0.0052], ["S", 0.3361, 0.3303, 0.1184], ["W", 0.8358, 0.9966, 0.062], ["S", 0.502, 0.6626, 0.0055], ["S", 0.5022, 0.6625, 0.1184], ["W", 0.6686, 0.162, 0.0622], ["S", 0.335, 0.8286, 0.0055], ["S", 0.3353, 0.8293, 0.1186], ["W", 0.8349, 0.4957, 0.0618], ["S", 0.5021, 0.1623, 0.0054], ["S", 0.5018, 0.1631, 0.1184], ["W", 0.0023, 0.8295, 0.0619], ["S", 0.6683, 0.496, 0.0052], ["S", 0.6679, 0.4952, 0.1177], ["W", 0.002, 0.3291, 0.0624], ["S", 0.6689, 0.9958, 0.0055], ["S", 0.6689, 0.9956, 0.1187], ["O", 0.1648, 0.2465, 0.3144], ["O", 0.0478, 0.4937, 0.5675], ["O", 0.8453, 0.5192, 0.736], ["Al", 0.3407, 0.7716, 0.7827], ["Al", 0.6817, 0.9187, 0.5688], ["O", 0.9442, 0.0959, 0.4507], ["Al", 0.5503, 0.4723, 0.4389], ["O", 0.2448, 0.3812, 0.8128], ["O", 0.0709, 0.4233, 0.7443], ["Al", 0.705, 0.801, 0.6658], ["O", 0.1488, 0.8228, 0.4672], ["Al", 0.0994, 0.0764, 0.7271], ["O", 0.442, 0.4961, 0.6114], ["O", 0.4995, 0.4637, 0.2858], ["Al", 0.4697, 0.2205, 0.3963], ["O", 0.3353, 0.5106, 0.7112], ["O", 0.9693, 0.9125, 0.4854], ["O", 0.5109, 0.1705, 0.584], ["O", 0.7193, 0.8004, 0.813], ["O", 0.1904, 0.7185, 0.7408], ["O", 0.5757, 0.0611, 0.3101], ["O", 0.8047, 0.3447, 0.3417], ["Al", 0.2798, 0.771, 0.4511], ["O", 0.6628, 0.9932, 0.3815], ["O", 0.545, 0.9595, 0.5887], ["Ti", 0.7796, 0.155, 0.344], ["Al", 0.1522, 0.6762, 0.3356], ["Al", 0.7668, 0.5351, 0.5303], ["Al", 0.2229, 0.633, 0.5604], ["O", 0.3899, 0.9294, 0.6816], ["O", 0.3071, 0.0526, 0.5164], ["Al", 0.3523, 0.3283, 0.3176], ["O", 0.4013, 0.2134, 0.3406], ["Ti", 0.4976, 0.8792, 0.3459], ["O", 0.8083, 0.2573, 0.594], ["O", 0.5476, 0.433, 0.7393], ["Ti", 0.1155, 0.318, 0.7049], ["O", 0.48, 0.0697, 0.4113], ["O", 0.5303, 0.7571, 0.3198], ["Ti", 0.1075, 0.8551, 0.5304], ["O", 0.9364, 0.2474, 0.6724], ["O", 0.8893, 0.9619, 0.369], ["O", 0.4026, 0.2861, 0.4423], ["O", 0.1736, 0.7255, 0.3952], ["O", 0.4283, 0.8913, 0.4883], ["O", 0.7946, 0.9185, 0.6162], ["O", 0.9766, 0.4196, 0.2388], ["Ti", 0.9871, 0.0756, 0.3176], ["Al", 0.1599, 0.3907, 0.3558], ["O", 0.9307, 0.5255, 0.4377], ["Al", 0.7971, 0.2312, 0.5266], ["O", 0.0038, 0.9304, 0.2961], ["Al", 0.9939, 0.3788, 0.6207], ["Al", 0.6693, 0.5556, 0.2601], ["O", 0.1805, 0.2426, 0.5044], ["O", 0.1312, 0.9436, 0.7373], ["Al", 0.3259, 0.2121, 0.4981], ["Al", 0.9834, 0.5005, 0.5052], ["O", 0.766, 0.4688, 0.259], ["Al", 0.2343, 0.456, 0.4814], ["O", 0.1504, 0.3941, 0.4235], ["Al", 0.4376, 0.8441, 0.6372], ["O", 0.6523, 0.5084, 0.5779], ["O", 0.9188, 0.766, 0.3968], ["O", 0.7296, 0.6702, 0.3117], ["Ti", 0.2443, 0.3211, 0.5846], ["O", 0.5026, 0.814, 0.7539], ["O", 0.5278, 0.7542, 0.6577], ["Al", 0.6807, 0.8891, 0.77], ["O", 0.6551, 0.5588, 0.4898], ["Al", 0.5289, 0.7048, 0.4339], ["O", 0.3, 0.6705, 0.8322], ["O", 0.7814, 0.2234, 0.4235], ["Ti", 0.9943, 0.0831, 0.5163], ["O", 0.4198, 0.3445, 0.5406], ["O", 0.7728, 0.9196, 0.714], ["O", 0.9709, 0.235, 0.3662], ["Al", 0.4457, 0.0178, 0.5379], ["O", 0.7268, 0.6569, 0.6766], ["O", 0.6661, 0.6355, 0.2073], ["Ti", 0.9063, 0.4708, 0.2896], ["O", 0.191, 0.6069, 0.4888], ["O", 0.9919, 0.6647, 0.3151], ["Ti", 0.6448, 0.1898, 0.6284], ["O", 0.0613, 0.0837, 0.668], ["O", 0.2477, 0.2535, 0.7327], ["Ti", 0.6969, 0.4942, 0.6997], ["O", 0.4262, 0.5479, 0.469], ["O", 0.6562, 0.0924, 0.6823], ["O", 0.3097, 0.8188, 0.3115], ["Ti", 0.5159, 0.5598, 0.5434], ["O", 0.3146, 0.2366, 0.6186], ["Al", 0.3355, 0.541, 0.848], ["O", 0.234, 0.8123, 0.5587], ["O", 0.5871, 0.6128, 0.3964], ["Al", 0.5016, 0.3379, 0.6], ["Al", 0.9659, 0.2595, 0.4326], ["O", 0.3366, 0.5097, 0.9087], ["Al", 0.829, 0.1106, 0.7153], ["O", 0.6338, 0.3845, 0.4066], ["Al", 0.9846, 0.0317, 0.6142], ["O", 0.04, 0.1907, 0.5805], ["O", 0.9932, 0.1516, 0.7474], ["O", 0.2921, 0.5026, 0.545], ["Al", 0.9058, 0.7736, 0.3309], ["O", 0.8081, 0.0582, 0.5328], ["O", 0.4286, 0.7811, 0.4102], ["O", 0.9687, 0.3232, 0.494], ["O", 0.7049, 0.0638, 0.7665], ["O", 0.7938, 0.3947, 0.5174], ["Al", 0.5358, 0.993, 0.7328], ["O", 0.0422, 0.9635, 0.5668], ["Ti", 0.8626, 0.9034, 0.4314], ["Al", 0.54, 0.6012, 0.3334], ["O", 0.0037, 0.516, 0.6603], ["Al", 0.2556, 0.9007, 0.7264], ["O", 0.5894, 0.7437, 0.5492], ["O", 0.6835, 0.8534, 0.453], ["O", 0.9528, 0.6608, 0.5265], ["O", 0.1777, 0.4034, 0.6376], ["O", 0.3505, 0.4705, 0.3507], ["O", 0.1069, 0.5031, 0.3266], ["Ti", 0.5846, 0.0185, 0.4456], ["O", 0.6199, 0.1211, 0.5038], ["Al", 0.367, 0.572, 0.6489], ["O", 0.624, 0.3406, 0.6526], ["Al", 0.0215, 0.7086, 0.4252], ["O", 0.8381, 0.0933, 0.2936], ["Ti", 0.0235, 0.5491, 0.7219], ["O", 0.3894, 0.9578, 0.7722], ["O", 0.305, 0.6772, 0.6183], ["Ti", 0.3848, 0.4251, 0.7567], ["Al", 0.7914, 0.3843, 0.4062], ["O", 0.4812, 0.5559, 0.8126], ["H", 0.9247, 0.3941, 0.2087], ["H", 0.3229, 0.8382, 0.2774], ["H", 0.7503, 0.7149, 0.1952], ["H", 0.5226, 0.1103, 0.3091], ["H", 0.8101, 0.808, 0.8138], ["H", 0.5781, 0.6359, 0.8136], ["H", 0.1455, 0.3211, 0.8073], ["H", 0.3193, 0.5699, 0.9292]]}, "structure_after_r2scan": {"lattice_angstrom": [[10.97, 0.0, 0.0], [-5.485, 9.5, 0.0], [0.0, 0.0, 27.608]], "sites_fractional": [["W", 0.1628, 0.6683, 0.0671], ["S", 0.8295, 0.3346, 0.0102], ["S", 0.8296, 0.3351, 0.1237], ["W", 0.3296, 0.0016, 0.067], ["S", 0.9965, 0.6684, 0.0101], ["S", 0.9958, 0.6682, 0.1239], ["W", 0.1631, 0.1685, 0.067], ["S", 0.8298, 0.835, 0.01], ["S", 0.8298, 0.8355, 0.1233], ["W", 0.3299, 0.5018, 0.0669], ["S", 0.9969, 0.1687, 0.01], ["S", 0.9963, 0.1683, 0.1238], ["W", 0.4962, 0.8346, 0.0669], ["S", 0.163, 0.5021, 0.0103], ["S", 0.1633, 0.5017, 0.1238], ["W", 0.4962, 0.3346, 0.0667], ["S", 0.1632, 0.0019, 0.0101], ["S", 0.1629, 0.0016, 0.1238], ["W", 0.6627, 0.668, 0.0668], ["S", 0.3294, 0.3348, 0.01], ["S", 0.3302, 0.3353, 0.1238], ["W", 0.8299, 0.0021, 0.0667], ["S", 0.4963, 0.6684, 0.01], ["S", 0.4965, 0.6682, 0.1237], ["W", 0.6627, 0.1679, 0.067], ["S", 0.3295, 0.8347, 0.0102], ["S", 0.3298, 0.8348, 0.1239], ["W", 0.8295, 0.5016, 0.0668], ["S", 0.4962, 0.1677, 0.01], ["S", 0.4962, 0.1684, 0.1238], ["W", 0.9965, 0.8351, 0.0669], ["S", 0.6629, 0.5014, 0.0098], ["S", 0.6626, 0.501, 0.1233], ["W", 0.9966, 0.335, 0.067], ["S", 0.6627, 0.0015, 0.0101], ["S", 0.6631, 0.0013, 0.1238], ["O", 0.1662, 0.2455, 0.3128], ["O", 0.0501, 0.4942, 0.5666], ["O", 0.8472, 0.528, 0.7349], ["Al", 0.3464, 0.7675, 0.7805], ["Al", 0.6824, 0.9176, 0.5665], ["O", 0.944, 0.095, 0.4493], ["Al", 0.5515, 0.4711, 0.438], ["O", 0.2429, 0.372, 0.8067], ["O", 0.062, 0.429, 0.7456], ["Al", 0.7102, 0.802, 0.6636], ["O", 0.152, 0.8215, 0.4651], ["Al", 0.1101, 0.0798, 0.7218], ["O", 0.4426, 0.4953, 0.6107], ["O", 0.5022, 0.4614, 0.2847], ["Al", 0.4711, 0.2197, 0.3952], ["O", 0.3357, 0.5218, 0.7112], ["O", 0.9747, 0.9137, 0.4816], ["O", 0.5109, 0.1681, 0.5823], ["O", 0.715, 0.7942, 0.8133], ["O", 0.1958, 0.7257, 0.7389], ["O", 0.5758, 0.0586, 0.3089], ["O", 0.8044, 0.3457, 0.3401], ["Al", 0.2813, 0.768, 0.4489], ["O", 0.6643, 0.9935, 0.3802], ["O", 0.5478, 0.9603, 0.5877], ["Ti", 0.7793, 0.1552, 0.3422], ["Al", 0.1549, 0.674, 0.3335], ["Al", 0.7687, 0.5338, 0.5292], ["Al", 0.2256, 0.6331, 0.5592], ["O", 0.398, 0.9348, 0.6813], ["O", 0.3076, 0.0515, 0.5147], ["Al", 0.3538, 0.3265, 0.316], ["O", 0.401, 0.2109, 0.3397], ["Ti", 0.4999, 0.8759, 0.3444], ["O", 0.8102, 0.2552, 0.5927], ["O", 0.5482, 0.4331, 0.7335], ["Ti", 0.1168, 0.3326, 0.7063], ["O", 0.4829, 0.0701, 0.4104], ["O", 0.537, 0.756, 0.3189], ["Ti", 0.1103, 0.8547, 0.5276], ["O", 0.9438, 0.2445, 0.67], ["O", 0.8908, 0.9662, 0.3679], ["O", 0.4044, 0.2856, 0.4415], ["O", 0.1752, 0.7243, 0.3931], ["O", 0.4301, 0.8899, 0.4859], ["O", 0.7942, 0.9173, 0.6135], ["O", 0.9708, 0.4027, 0.2406], ["Ti", 0.9874, 0.0759, 0.3156], ["Al", 0.1618, 0.3889, 0.3542], ["O", 0.9325, 0.5262, 0.4363], ["Al", 0.7996, 0.2301, 0.5252], ["O", 0.0005, 0.9283, 0.2946], ["Al", 0.9958, 0.3787, 0.6194], ["Al", 0.6724, 0.5585, 0.259], ["O", 0.18, 0.2415, 0.5024], ["O", 0.1642, 0.9741, 0.7462], ["Al", 0.3259, 0.2112, 0.4969], ["Al", 0.9856, 0.5003, 0.5039], ["O", 0.7683, 0.4709, 0.2552], ["Al", 0.2335, 0.4518, 0.4805], ["O", 0.1518, 0.3918, 0.4221], ["Al", 0.4413, 0.8459, 0.6367], ["O", 0.6517, 0.5042, 0.5765], ["O", 0.9225, 0.7681, 0.3945], ["O", 0.731, 0.6649, 0.3124], ["Ti", 0.2453, 0.3208, 0.5853], ["O", 0.5094, 0.8117, 0.752], ["O", 0.5322, 0.7555, 0.6559], ["Al", 0.6867, 0.8865, 0.7691], ["O", 0.6553, 0.5563, 0.4892], ["Al", 0.5293, 0.7032, 0.4337], ["O", 0.2994, 0.6603, 0.8285], ["O", 0.7843, 0.2253, 0.4219], ["Ti", 0.9966, 0.0816, 0.5145], ["O", 0.4179, 0.3418, 0.5401], ["O", 0.7761, 0.9168, 0.7127], ["O", 0.9716, 0.235, 0.3644], ["Al", 0.4446, 0.0146, 0.5362], ["O", 0.7314, 0.6563, 0.6715], ["O", 0.6812, 0.6609, 0.211], ["Ti", 0.904, 0.4692, 0.2873], ["O", 0.1928, 0.6051, 0.4876], ["O", 0.9946, 0.6638, 0.3132], ["Ti", 0.6453, 0.1844, 0.6266], ["O", 0.0454, 0.0142, 0.6664], ["O", 0.2498, 0.2632, 0.7216], ["Ti", 0.7015, 0.4955, 0.6957], ["O", 0.4265, 0.5451, 0.4684], ["O", 0.6642, 0.0909, 0.6807], ["O", 0.3133, 0.8142, 0.309], ["Ti", 0.516, 0.5574, 0.5425], ["O", 0.3151, 0.2347, 0.6185], ["Al", 0.3302, 0.5281, 0.845], ["O", 0.2387, 0.8134, 0.5563], ["O", 0.5896, 0.613, 0.3963], ["Al", 0.5025, 0.3333, 0.5986], ["Al", 0.9673, 0.2587, 0.4306], ["O", 0.3247, 0.4836, 0.9043], ["Al", 0.8328, 0.1069, 0.7127], ["O", 0.6348, 0.384, 0.4055], ["Al", 0.9848, 0.0214, 0.6125], ["O", 0.0437, 0.1864, 0.5821], ["O", 0.0027, 0.1545, 0.7418], ["O", 0.2918, 0.4991, 0.5442], ["Al", 0.9086, 0.7707, 0.3289], ["O", 0.8115, 0.0585, 0.5313], ["O", 0.4287, 0.7767, 0.408], ["O", 0.9716, 0.3231, 0.4925], ["O", 0.7141, 0.0626, 0.7652], ["O", 0.7963, 0.3937, 0.5166], ["Al", 0.5448, 0.992, 0.7324], ["O", 0.0406, 0.9619, 0.5622], ["Ti", 0.8622, 0.903, 0.4292], ["Al", 0.5424, 0.5978, 0.3332], ["O", 0.0018, 0.5121, 0.66], ["Al", 0.2686, 0.9118, 0.7284], ["O", 0.5885, 0.7421, 0.5472], ["O", 0.6822, 0.8555, 0.4519], ["O", 0.955, 0.6601, 0.5248], ["O", 0.181, 0.4073, 0.6375], ["O", 0.3535, 0.4676, 0.3501], ["O", 0.1104, 0.5019, 0.3256], ["Ti", 0.5875, 0.0176, 0.4443], ["O", 0.6219, 0.1187, 0.5027], ["Al", 0.3707, 0.5751, 0.648], ["O", 0.6273, 0.3364, 0.6505], ["Al", 0.0237, 0.7091, 0.423], ["O", 0.8362, 0.0909, 0.2921], ["Ti", 0.0243, 0.5589, 0.721], ["O", 0.4022, 0.9563, 0.7728], ["O", 0.308, 0.6796, 0.617], ["Ti", 0.3876, 0.4267, 0.7524], ["Al", 0.7931, 0.3853, 0.4045], ["O", 0.479, 0.5484, 0.8096], ["H", 0.9194, 0.3725, 0.2103], ["H", 0.3262, 0.8323, 0.2747], ["H", 0.7033, 0.7555, 0.2174], ["H", 0.5191, 0.104, 0.3072], ["H", 0.8042, 0.8112, 0.8251], ["H", 0.5751, 0.6303, 0.8119], ["H", 0.1452, 0.3003, 0.805], ["H", 0.3049, 0.5327, 0.9289]]}, "definitions": "The barrier for holes is the channel's valence edge less the insulator's, and that for electrons is the insulator's conduction edge less the channel's. By our own rule, the glass's valence edge passes over one filled level for every 20 anions, which in oxides usually puts it 0.2 to 0.7 eV under the highest, and with nitrogen can put it further. Its conduction edge passes over up to as many empty levels that are spread over fewer than ten atoms.", "run_times": ["r²SCAN and HSE06 on the channel in our DFT code, 2 runs (3 to 12 atoms): 22 to 28 s each on 16 vCPUs (AMD EPYC, Intel Xeon).", "melt, quench and vibrations of the glass with PET-MAD, 6 runs (114 atoms): 2,612 to 3,048 s each on 4 vCPUs (AMD EPYC).", "r²SCAN relaxation of the glass in our DFT code, 6 runs (114 atoms): 104 to 600 s each on 16 vCPUs (AMD EPYC, Intel Xeon).", "levels of the glass in our DFT code, once with HSE06 and twice with dielectric-dependent PBE0, 6 runs (114 atoms): 201 to 953 s each on 16 vCPUs (AMD EPYC).", "melt and quench of the film with PET-MAD, 16 runs (142 atoms): 2,264 to 2,552 s each on 4 vCPUs (AMD EPYC).", "relaxation of the sheet on the film with PET-MAD and D3, 16 runs (178 atoms): 269 to 775 s each on 4 vCPUs (AMD EPYC, Intel Xeon).", "r²SCAN+rVV10 relaxation of the stack in our DFT code, 16 runs (178 atoms): 60 to 148 s each on 16 vCPUs (AMD EPYC, Intel Xeon)."]}